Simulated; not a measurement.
{"series": "surface segregation, as the crystal changes (dopant: N; face: (001)-2×1; cover: H)", "what_changes": "the crystal", "about": "These values are gathered from the members' own records, and the series may have further members that aren't given here. A pair of members is compared in the methods that have both. The methods disagree on it if two put it in opposite orders, each by more than any stated margin, and it's otherwise too close to tell if one is within that margin. Signs are counted likewise. A percentage is null where the mean size is within the margin. Agreement between methods doesn't show that they're right.", "quantities": [{"quantity": "the segregation energy from a deep layer to the lowest site in the outermost layer of the atoms that it replaces, with any cover left in place, in eV"}, {"quantity": "the segregation energy from a deep layer to the lowest site in the second outermost layer of the atoms that it replaces, with any cover left in place, in eV"}, {"quantity": "the segregation energy from a deep layer to a bare top site, whose covering atom goes to the gas as half a molecule, in eV", "methods_and_checks": ["Plane-wave PAW DFT on slabs in the DFT code, with no zero-point terms. The structures were relaxed with r²SCAN+rVV10, and any other method is a single point on those. This sort of step missed our check against measurements. Against 6 measured segregation enthalpies on Si(001) and Ge(001), r²SCAN+rVV10 was off by 0.29 eV on average (53% of their mean size), and too low in 4. On the same structures the error was 0.30 eV (53%) in HSE06-D3(BJ), 0.26 eV (47%) in rev-vdW-DF2, 0.28 eV (51%) in RPBE. Of 9 differences over 0.3 eV between those cases, r²SCAN+rVV10 had the right sign in 8, and was off by 0.39 eV (72%) on average. The references are all one laboratory's, from growth that may not have reached equilibrium, and no compound was checked. RPBE has no dispersion term, so can put a state that dispersion binds, as it does a large adsorbed molecule, far too high. The methods' agreement is therefore also counted without it. "], "members": [{"member": "Ge, in a cell of four dimers", "note": "Its own record lists a doubt. On a finer k-mesh, r²SCAN+rVV10 gives -1.16 eV.", "r²SCAN+rVV10": -1.2, "HSE06-D3(BJ)": -1.37, "rev-vdW-DF2": -1.0, "RPBE": -1.17}, {"member": "diamond", "note": "Its own record lists a doubt.", "r²SCAN+rVV10": -2.58, "HSE06-D3(BJ)": -2.71, "rev-vdW-DF2": -2.69, "RPBE": -2.82}], "agreement": {"margin": 0.03, "all methods but RPBE": {"on_each_member's_sign": {"agree": 2, "disagree": 0}, "on_each_pair's_order": {"agree": 1, "disagree": 0}}, "all methods": {"on_each_member's_sign": {"agree": 2, "disagree": 0}, "on_each_pair's_order": {"agree": 1, "disagree": 0}}, "HSE06-D3(BJ) against r²SCAN+rVV10": {"on_each_member's_sign": {"agree": 2, "disagree": 0}, "on_each_pair's_order": {"agree": 1, "disagree": 0}, "mean_difference": -0.15, "mean_absolute_difference_as_percent_of_the_mean_size": 7.9, "mean_absolute_difference_in_changes_between_members_as_percent_of_their_mean_size": 2.9}, "rev-vdW-DF2 against r²SCAN+rVV10": {"on_each_member's_sign": {"agree": 2, "disagree": 0}, "on_each_pair's_order": {"agree": 1, "disagree": 0}, "mean_difference": 0.045, "mean_absolute_difference_as_percent_of_the_mean_size": 8.2, "mean_absolute_difference_in_changes_between_members_as_percent_of_their_mean_size": 22.5}, "RPBE against r²SCAN+rVV10": {"on_each_member's_sign": {"agree": 2, "disagree": 0}, "on_each_pair's_order": {"agree": 1, "disagree": 0}, "mean_difference": -0.105, "mean_absolute_difference_as_percent_of_the_mean_size": 7.1, "mean_absolute_difference_in_changes_between_members_as_percent_of_their_mean_size": 19.6}}}]}